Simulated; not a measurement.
{"formula": "Si2(CN2)N2", "space_group": "Aea2", "property": "core-level binding energy in X-ray photoemission", "of": {"line": "Si 2p3/2"}, "method": {"name": "HSE06 without the valence electrons' spin–orbit coupling, with a core electron taken out of one atom in a supercell of 84 atoms, and the valence electrons relaxed (ΔSCF)", "program": "dft", "known_error": "In our tests without moments, this calculation in HSE06 missed 25 measured lines of B to Ti by 0.45 eV on average, mostly on the low side."}, "notes": ["The hole leaves the supercell charged. The DFT code adds 0.61 eV for its periodic images, with the electrons' permittivity of 2.8 to 4.3 that it gives in r²SCAN.", "Counted from the valence band's top, an energy tells as much of that top as of the atom's charge, and a spectrum that is counted from the Fermi level would lie higher.", "The energies are the calculation's own, with no measured line to set their scale. In the supercell, the DFT code's search for a lower state of the electrons was off. Satellites, vibrations and surfaces are left out.", "The remaining notes are on the crystal's structure and ground state.", "The gap in r²SCAN is typically 20 to 30% too narrow, by our tests."], "structure": {"cell": {"a": 5.469, "b": 13.925, "c": 4.85}, "sites": [["Si", "8b", 0.0971, 0.2023, 0], ["C", "4a", 0, 0, 0.0489], ["N", "8b", 0.0286, 0.0856, 0.0551], ["N", "8b", 0.1257, 0.2281, 0.6543]], "relaxed_in": "r²SCAN", "starting_structure": "a calculated one from the Materials Project"}, "values": {"binding_energy_from_the_valence_band_top_eV": 99.58, "counted_from": "the valence band's top"}, "ground_state": {"method": "r²SCAN", "program": "dft", "energy_above_hull_meV_per_atom": 85, "magnetic_order": "none"}, "notes_on_the_results": {"notes": ["The same calculation in plain r²SCAN gives 101.90 eV. Part of that difference is the core's own, and alike in all of the element's crystals."]}, "run_times": {"this_property": ["HSE06 single point (14 atoms, 24 k-points): 15 s on 16 vCPUs (AMD EPYC).", "r²SCAN DFPT permittivity and Born charges with their ground state (14 atoms, 75 k-points, 75-point k-mesh for the density and further k-points of its own for the field's response): 10 s on 16 vCPUs (AMD EPYC).", "pydefect, image-charge correction: 2 s on 4 vCPUs (AMD EPYC).", "HSE06 ΔSCF core-level binding energy from a ground state and a spin-polarised core-hole run (84 atoms, 4 k-points): 9.6 min on 32 vCPUs (AMD EPYC).", "r²SCAN single point (14 atoms, 24 k-points): 6 s on 4 vCPUs (AMD EPYC).", "r²SCAN ΔSCF core-level binding energy from a ground state and a spin-polarised core-hole run (84 atoms, 4 k-points): 48 s on 16 vCPUs (AMD EPYC).", "Together these used 5.4 vCPU-hours."]}}